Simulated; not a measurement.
{"formula": "CdMnTeO6", "space_group": "P-31c", "property": "magnetic ground state among collinear orders", "method": {"name": "r²SCAN+U (U = 1.7 eV on Mn)", "program": "dft", "known_error": "On oxides and halides with a U in our tests, it told rightly whether a magnet has a net moment or is an antiferromagnet in 158 of 184, missed measured ordered moments by 0.3 μB on average, and gave an order to 10 of 11 that really have none. Its competing phases and elements may have used any of our builds. Put on one zero, their energies agreed within 0.13 meV per atom in nine of ten, but about one magnetic run in fifty ended in another state."}, "notes": ["The moments are spins alone, and a site's is that within a sphere whose radius is about 0.4 of its atom's shortest bond.", "The values with spin–orbit coupling rest on a further run, with no atom moved and the spins started along c. All the others leave it out.", "In our tests on oxides, the gap in r²SCAN with a U missed measured ones by 0.5 eV on average, and was about as often too wide as too narrow."], "caution": "Some of these results are doubtful; see the notes after them.", "values": {"magnetic_order": "ferromagnetic", "kind_of_order_is_decided_in_this_method": false, "net_moment_μB_per_formula_unit": 3.0, "magnetisation_T": 0.33, "site_moments_μB": {"Mn": 2.62}, "with_spin_orbit": {"sizes_of_spin_moments_μB": {"Mn": 2.62}, "net_spin_moment_μB_per_formula_unit": 3.0}, "without_it_on_the_same_k_points": {"sizes_of_spin_moments_μB": {"Mn": 2.62}, "net_spin_moment_μB_per_formula_unit": 3.0}, "list_of_orders": [{"order": "spins opposed in 2/3 of the Mn–Mn pairs at 5.05 Å and 1/3 at 5.66 Å", "energy_meV_per_magnetic_atom": 0.0}, {"order": "parallel spins", "energy_meV_per_magnetic_atom": 0}, {"order": "spins opposed in 2/3 of the Mn–Mn pairs at 5.05 Å and half at 5.66 Å", "energy_meV_per_magnetic_atom": 0.1}, {"order": "spins opposed in 2/3 of the Mn–Mn pairs at 5.05 Å and 2/3 at 5.66 Å", "energy_meV_per_magnetic_atom": 0.3}]}, "structure": {"cell": {"a": 5.054, "c": 9.701}, "sites": [["Cd", "2b", 0, 0, 0], ["Mn", "2c", "1/3", "2/3", 0.25], ["Te", "2d", "2/3", "1/3", 0.25], ["O", "12i", 0.0038, 0.3716, 0.1415]], "relaxed_in": "r²SCAN+U (U = 1.7 eV on Mn)", "starting_structure": "a calculated one from the Alexandria database"}, "ground_state": {"method": "r²SCAN+U", "program": "dft", "energy_above_hull_meV_per_atom": 0}, "notes_on_the_results": {"notes": ["By their coarse meshes of k-points, the list's energies can be several meV off.", "The lowest orders that were compared lie within 1 meV per magnetic atom of each other, so in this method the crystal would order only below about 10 K, if at all, unless other pairs of spins couple more strongly.", "The magnetic order is undecided, since the lowest states are too close to rank with confidence. One of them has opposed spins and no net moment, and the values are for another.", "This is the lowest state found from seven collinear starts. The list's distances and energies, per Mn, are from rougher runs with fewer k-points, on the structure relaxed from parallel spins. With the full k-points, and relaxed only where that promised a gain, the best other state lies within 0.1 meV per Mn of it. The gap depends on the order: in r²SCAN+U and on the same k-points, another state, with opposed spins and no net moment, has a gap that is 0.07 eV wider. In the rougher runs, an opposed order at +0.5 meV per Mn has a gap in r²SCAN+U that is 0.23 eV wider than parallel spins'. The list leaves out further states, from +0.3 up."]}}